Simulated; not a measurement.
{"material": "amorphous Si₇₃Y₁₁Al₁₀Mg₆ oxynitride with 20% N", "nominal_atomic_percent": {"Al": 3.75, "Mg": 2.25, "N": 12.5, "O": 50.02, "Si": 27.36, "Y": 4.12}, "how_its_cells_were_made": "The learned potential PET-MAD-S 1.6 cooled 6 melts of about 100 atoms (starting temperature 3700 to 4200 K) at 82 to 92 K/ps, with its pressure corrected to DFT's, to 45% of their starting temperature, and then to 300 K in a few ps. VASP, in r²SCAN+rVV10 without spin, then relaxed each glass's atoms and volume at 0 K. Springs kept the hot anions from pairing. So fast a quench leaves more disorder than a real glass has, and the composition may really crystallise or unmix.", "cell": "Number 6 of 6. One cell's values scatter about the glass's.", "atoms_in_the_cell": {"Al": 3, "Mg": 3, "N": 13, "O": 50, "Si": 28, "Y": 4}, "structure": {"method": "A learned potential's quench, last relaxed in r²SCAN+rVV10 by our DFT code.", "cubic_cell_side_angstrom": 10.673, "positions_angstrom": {"Al": [[9.82, 8.61, 7.91], [1.88, 8.87, 5.99], [4.37, 0.11, 2.63]], "Mg": [[5.97, 8.22, 2.06], [5.8, 9.55, 9.75], [0.14, 7.46, 4.7]], "N": [[0.46, 1.04, 7.51], [8.74, 4.47, 8.41], [2.14, 7.82, 4.57], [9.19, 6.27, 4.48], [9.64, 1.66, 5.35], [8.85, 10.56, 2.0], [6.68, 7.89, 0.14], [1.07, 5.83, 10.63], [1.2, 3.53, 8.85], [4.75, 4.57, 5.33], [8.46, 4.34, 2.29], [8.58, 1.62, 8.31], [8.51, 7.36, 8.63]], "O": [[0.23, 8.39, 6.51], [2.23, 4.76, 6.53], [3.23, 9.49, 2.55], [3.0, 8.99, 7.32], [2.75, 7.03, 9.07], [4.63, 7.46, 3.17], [9.22, 8.26, 0.81], [3.6, 1.38, 1.38], [7.15, 0.45, 5.49], [4.28, 2.05, 9.55], [6.54, 6.22, 4.26], [5.76, 4.08, 2.06], [1.13, 1.36, 2.22], [8.97, 10.1, 6.85], [7.7, 8.14, 3.05], [5.52, 9.63, 6.21], [4.68, 0.73, 4.22], [6.96, 10.05, 8.2], [0.02, 5.98, 2.37], [1.47, 2.38, 5.21], [0.45, 8.3, 9.22], [4.67, 5.95, 0.21], [5.98, 10.3, 1.96], [4.13, 6.53, 6.96], [4.1, 10.15, 10.3], [1.74, 10.55, 5.36], [6.42, 5.69, 9.13], [7.2, 0.46, 10.52], [7.69, 8.3, 5.71], [7.07, 3.68, 4.46], [5.1, 1.58, 6.71], [2.94, 3.4, 3.04], [2.12, 3.36, 0.62], [5.03, 7.96, 8.87], [6.3, 2.91, 8.57], [4.21, 4.0, 7.94], [7.1, 5.55, 6.64], [10.5, 3.89, 3.87], [1.88, 0.97, 9.94], [7.11, 1.95, 2.27], [2.76, 1.7, 7.48], [7.68, 3.35, 10.53], [2.57, 6.59, 2.27], [8.59, 5.89, 0.22], [1.11, 8.24, 1.16], [10.18, 8.89, 3.4], [0.53, 6.02, 8.03], [10.48, 4.02, 6.48], [9.36, 9.96, 9.37], [10.21, 3.65, 0.36]], "Si": [[0.92, 4.58, 7.47], [4.81, 2.49, 7.97], [9.62, 5.15, 3.31], [1.17, 6.67, 1.45], [3.83, 4.98, 6.64], [7.23, 9.73, 6.44], [9.5, 1.04, 6.92], [8.78, 4.35, 0.62], [5.62, 6.86, 9.96], [8.07, 0.22, 9.11], [8.28, 7.4, 10.38], [1.18, 6.85, 9.26], [1.7, 1.19, 6.27], [7.82, 7.21, 4.49], [7.09, 3.49, 2.83], [2.3, 2.45, 1.98], [8.98, 8.91, 2.33], [3.69, 7.71, 7.95], [3.5, 0.89, 10.43], [1.48, 1.87, 8.58], [5.5, 0.47, 5.56], [7.34, 0.51, 1.56], [3.08, 8.0, 3.22], [7.83, 5.8, 8.1], [7.94, 3.13, 8.8], [0.97, 4.14, 10.45], [10.62, 3.04, 5.22], [6.38, 4.95, 5.31]], "Y": [[0.32, 9.83, 0.15], [4.17, 5.19, 3.2], [5.43, 4.0, 10.5], [10.59, 0.38, 3.71]]}}, "density": {"method": "The volume that VASP's r²SCAN+rVV10 gave after the learned potential's quench.", "known_error": "It was 4% from the measured density (root mean square) in 45 oxide glasses and dense films.", "g_per_cm3": 3.11}, "thermal_conductivity": {"method": "Calculated by the harmonic theory of Allen and Feldman, in r²SCAN+rVV10 without spin, by our plane-wave PAW DFT code. That relaxed the cell's atoms again at its volume, to 0.003 eV/Å, and found its force constants by perturbation theory, at 500 eV and Γ. They were interpolated to 4×4×4 wavevectors, with the long-ranged forces of the Born charges. A mode's diffusivity sums its couplings to the others by the heat flux, and we gave that sum's delta function a Gaussian's standard deviation of 1.5 meV, which is four spacings of the lower half of the modes. The modes have Bose–Einstein statistics, and the structure is frozen at every temperature. Anharmonicity, the long free paths of sound waves, any electrons' heat and a film's interfaces are left out.", "known_error": "It usually reads low, and it failed its check on films. For about 55 bulk oxide glasses at room temperature, it gave a median 0.8 of the measured value, and 0.65 to 1.1 for eight in ten. About a quarter of those were measured as diffusivities, which we multiplied by our own heat capacities. For 19 oxide and nitride films the median was 0.8 too, but that range was 0.5 to 1.6, and it predicted the changes between one laboratory's films no better than assuming none. In–Zn and In–Ga–Zn oxides read 0.45 to 0.75, and no oxide of Hf or Zr could be checked. Other temperatures are nearly unchecked, and the cold values can be much lower still, as Si₃N₄'s was at 100 K.", "at_300_k_w_per_m_k": 1.02, "along_x_y_and_z_at_300_k_w_per_m_k": [0.937, 1.06, 1.07], "by_temperature_w_per_m_k": {"100 K": 0.449, "150 K": 0.665, "200 K": 0.822, "250 K": 0.936, "300 K": 1.02, "400 K": 1.14, "500 K": 1.21, "600 K": 1.25}}, "dielectric_response": {"method": "Perturbation theory in r²SCAN+rVV10 by our DFT code, on a shifted 2×2×2 mesh, with the ions' part from the harmonic modes at Γ. One soft mode can dominate that part in a cell.", "known_error": "These weren't themselves checked against measurements. In 356 oxide cells both constants were a median 2% above those of a method in VASP, whose static constant erred by about 25% against measured oxides. That one was 1.6 to 1.8 times too high for five of nine films with much La or Zr, and only 0.4 to 0.6 of the four highest measured constants, those of Nb₂O₅, SrTa₂O₆, LaLuO₃ and a bismuth borate.", "electronic_dielectric_constant": 2.96, "static_dielectric_constant": 7.35, "mean_born_charges_e": {"Al": 2.84, "Mg": 2.01, "N": -2.1, "O": -1.85, "Si": 3.25, "Y": 3.62}}, "run_times": ["r²SCAN+rVV10 relaxation, perturbation theory with a field and Allen–Feldman sums in our DFT code (101 atoms): 421 s on 16 vCPUs (AMD EPYC)."]}